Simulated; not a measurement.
{"formula": "Er3Al5O12", "space_group": "Ia-3d", "property": "relaxed structure and ground state", "method": {"name": "AM05", "program": "VASP 6.6.1", "in_general": "The crystal is relaxed with density functional theory in VASP, a plane-wave PAW code, using AM05, a GGA functional, with spin. DFT starts from a learned potential's guess (PET-MAD or PET-OMat) where that lies near the starting structure, and from the starting structure too where the guess goes far. A few collinear magnetic orders are tried wherever a moment survives, and the relaxation keeps the starting symmetry unless such an order lowers it. All this is at 0 K, for perfectly ordered crystals, without zero-point energy, spin–orbit coupling, a Hubbard U or long-range dispersion forces. VASP gives the energies, forces and stresses, and our own optimiser moves the atoms and the cell, with the stress corrected for the finite cutoff.", "caveats": ["Holding 4f in the core can leave false steps in formation energy against La and Lu, which keep it in the valence. We haven't measured them in AM05. A frozen 4f shell overstates the lanthanides' contraction. In our r²SCAN tests against measured cells, insulators' volumes were typically 2% too large with Pr or Nd and 1 to 2% too small with Dy to Tm, against 0.5% too large with Y, La or Lu.", "Our PAW files hold the 4f electrons of Er in the core, as those of a trivalent ion, so its 4f moments and levels are left out unless a method treats that shell by name."]}, "notes": ["Er is calculated as trivalent, with its 4f electrons held in the core, so their moment and levels are left out.", "Holding 4f in the core can leave false steps in formation energy against La and Lu, which keep it in the valence. We haven't measured them in AM05. A frozen 4f shell overstates the lanthanides' contraction. In our r²SCAN tests against measured cells, insulators' volumes were typically 2% too large with Pr or Nd and 1 to 2% too small with Dy to Tm, against 0.5% too large with Y, La or Lu."], "structure": {"cell": {"a": 11.939}, "sites": [["Er", "24c", 0.125, 0, 0.25], ["Al", "16a", 0, 0, 0], ["Al", "24d", 0.375, 0, 0.25], ["O", "96h", 0.0295, 0.0522, 0.6494]], "relaxed_in": "AM05", "starting_structure": "a measured one from the Crystallography Open Database", "before_relaxation": {"space_group": "Ia-3d", "cell": {"a": 11.983}, "sites": [["Er", "24c", 0.125, 0, 0.25], ["Al", "16a", 0, 0, 0], ["Al", "24d", 0.375, 0, 0.25], ["O", "96h", 0.0303, 0.051, 0.649]]}}, "values": {"volume_Å3_per_atom": 10.64, "density_g_per_cm3": 6.47, "band_gap_eV": 4.75, "least_direct_gap_eV": 4.75, "magnetic_order_without_4f_moments": "none"}, "measured": ["Measured at 295 K: a = 11.983 Å (Dobrzycki et al., Inorganic Chemistry, 2004; COD 4312132). The relaxed volume is 1.1% smaller. In the measured cell, the relaxed fractional coordinates put every atom within 0.02 Å of its measured place."], "notes_on_the_results": {"notes": ["Relaxed Er₃Al₅O₁₂: space group Ia-3d, 80 atoms in the primitive cell, 10.64 Å³ per atom, 6.47 g/cm³", "Neighbours: Er has 8 O (4 at 2.29 and 4 at 2.41 Å). Al1 has 6 O at 1.92 Å [AlO₆ octahedron, angles 86 to 94°]. Al2 has 4 O at 1.77 Å [AlO₄ tetrahedron, angles 100 to 115°]. O has 2 Al at 1.77 and 1.92 Å (129° apart) and 2 Er at 2.29 and 2.41 Å. The shortest Er–Al distance is 2.98 Å, Al–Al 3.34 Å and Er–Er 3.66 Å.", "Elemental O couldn't be calculated in AM05, so there is no formation energy.", "Magnetism: no moments survive from a start with parallel spins. Er's 4f moment is left out, since its 4f electrons are held in the core.", "Band gap (AM05): 4.75 eV, direct, at Γ."]}, "run_times": {"this_calculation": ["The learned potential PET-OMat, first guess at the structure, which DFT may not use (80 atoms): 11 s on 4 vCPUs (Intel Xeon).", "VASP, AM05 single point, 2 runs (80 atoms): 3.1 min (3×3×3 k-mesh) and 5.8 min (2×2×2 k-mesh, spin-polarised, light settings) on 32 vCPUs.", "The learned potential PET-OMat, finite-difference Hessian to precondition DFT's relaxation (80 atoms): 11 s on 4 vCPUs (AMD EPYC).", "VASP, AM05 relaxation (80 atoms, 2×2×2 k-mesh, 3 steps): 7.1 min on 32 vCPUs (Intel Xeon).", "VASP, AM05 single point with band energies (80 atoms, 3×3×3 k-mesh, bands at 10 k-points): 11 min on 32 vCPUs (AMD EPYC).", "Together these used 14 vCPU-hours."]}}